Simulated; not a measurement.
{"formula": "Li16Nb2ON8", "space_group": "R-3", "property": "Bader charges", "method": {"name": "r²SCAN, with Bader's analysis of the density", "program": "our DFT code", "known_error": "In our tests on over 100 crystals, our DFT code's and VASP's mean charges of an element differed by 0.01 e in the median, and by about 0.3 e at most, in perchlorates, where our DFT code's match a calculation with all the electrons."}, "notes": ["A Bader charge is not an oxidation state: in a salt it's usually smaller, and in an alloy it also counts how the atoms share the space.", "Our own script averages the atoms' charges, and gives any maximum of the density on a bond between two like atoms of a non-metal or metalloid to those atoms.", "The remaining notes are on the crystal's structure and ground state.", "The gap in r²SCAN is typically 20 to 30% too narrow, by our tests."], "values": {"mean_charges_e": {"Li": 0.86, "Nb": 2.15, "O": -1.76, "N": -2.04}, "mean_basin_volumes_Å3": {"Li": 3.1, "Nb": 12.1, "O": 18.9, "N": 20.6}}, "structure": {"cell": {"a": 5.941, "c": 25.288}, "sites": [["Li", "6c", 0, 0, 0.0776], ["Li", "6c", 0, 0, 0.4173], ["Li", "18f", 0.0071, 0.3665, 0.3096], ["Li", "18f", 0.0231, 0.3879, 0.8084], ["Nb", "6c", 0, 0, 0.2495], ["O", "3a", 0, 0, 0], ["N", "6c", 0, 0, 0.3267], ["N", "18f", 0.001, 0.3123, 0.2246]], "relaxed_in": "r²SCAN", "starting_structure": "a calculated one from the Materials Project"}, "ground_state": {"method": "r²SCAN", "program": "our DFT code", "energy_above_hull_meV_per_atom": 0, "magnetic_order": "none"}, "run_times": {"this_property": ["Our DFT code, r²SCAN single point with Bader charges (27 atoms, 196 k-points): 11 s on 16 vCPUs (AMD EPYC)."]}}